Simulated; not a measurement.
{"property": "migration barrier of a dopant or an impurity", "host": "SiGe", "host_structure": "ordered zinc-blende", "guest": "Au", "defect": "interstitial Au", "charge": -1, "unpaired_electrons": 0, "choice_of_charge": "A rough first look in r²SCAN tried the charges +1, 0 and −1. This one was taken as the lowest of those over part of the gap. It needn't be the stable one at a given Fermi level.", "definition": "The highest point of the lowest path that was found on which the guest can travel without end in at least one direction, counted from the defect's lowest form (a form is a relaxed local minimum), at a fixed charge and spin. As for diffusion in equilibrium, the path needn't pass through that form, though a guest that starts there has to get out of it first. The guest may take a host atom's site while that atom stays beside it (within 3.3 Å for the lowest form, unless the path has a lower one, and about 4.7 Å on the way, or 0.3 Å more in the larger cell). It leaves out the energy to form the defect, and any trapping at others.", "method": "Plane-wave PAW DFT in our DFT code, on the host's r²SCAN lattice, with the supercell fixed and all atoms free. Forms were relaxed from many starts and joined by climbing-image elastic bands, in r²SCAN at 420 eV, in 64 sites with 2×2×2 k-points. The search then went on from its low forms and hops in 216 sites with one mean-value k-point. In all it took 126 relaxations and 81 bands in r²SCAN. r²SCAN's barrier is from single points on the deciding structures, at 520 eV with 2×2×2 k-points. HSE06's adds to each of those the change from r²SCAN to HSE06 in the 64-site cell, where both relaxed the forms and the bands. HSE06 had no search of its own. The barrier has no spin polarisation. Single points at 420 eV, with the searches' k-points, then tested the lowest form and the highest saddle against r²SCAN's triplet and, if that lay under 2.5 eV above, against a start with opposite spins. Warnings about magnetism can come from those. A charged cell has a uniform background, and no correction, which would nearly cancel in a barrier. There is no zero-point, thermal, spin–orbit or added dispersion term.", "known_errors": "Against measured barriers of interstitials, r²SCAN missed 13 in covalent semiconductors, mostly silicon, by 0.11 eV on average (at worst 0.75 too low); 5 of H, Li and He in TiO₂, SnO₂ and In₂O₃ by 0.42 eV on average (at worst 1.15 too low); and 10 loosely measured ones, most in nitrides, by 0.43 eV on average (at worst 1.15 too low). HSE06 did about as well. None was of a halogen or in HfO₂, ZrO₂ or Al₂O₃, and a measured barrier can include trapping or be along a harder direction. The search can miss a lower form or path. A second one, with other random starts and twice the effort, moved 3 of 97 barriers by over 0.1 eV. VASP, on the same structures, came within 0.02 eV of 18 r²SCAN barriers of closed-shell defects in hosts with a gap, on average, and 0.11 at worst.", "migration_barrier_eV": {"r2SCAN": 0.65, "HSE06": 0.84}, "r2SCAN_barrier_is_for_travel": "in all three dimensions, to within about 0.05 eV", "directions": {"about": "These are r²SCAN's as relaxed, and those by extent count from form A. Directions and planes are in the conventional cell, and stand for their equivalents, which together may span more dimensions than one path does. All but the lowest had a lighter search, and so are upper bounds.", "r2SCAN_barriers_by_extent_of_travel_eV": {"in all three dimensions": 0.63}, "if_it_never_rests_on_a_host_site": {"r2SCAN_barrier_eV": 0.66, "from_a_form_whose_r2SCAN_energy_is_eV": 0.0, "which_is": "Au 0.7 Å from a site of Si, with a displaced Si atom 2.3 Å from it. Nearest to the guest are 1 Si at 2.32 Å and 3 Ge at 2.37 to 2.57 Å."}}, "path": {"about": "Structures and energies here are r²SCAN's as relaxed, before the final single points, and energies count from form A. A letter stands for all of a form's copies by symmetry, and a hop may be taken either way. Up to five of the lowest forms are listed, with those on the path. Other atoms than those named may lie well off their sites.", "forms": {"A": {"r2SCAN_energy_eV": 0.0, "is": "Au 0.4 Å from a site of Si, with a displaced Si atom 2.3 Å from it. Nearest to the guest are 1 Si at 2.30 Å, 1 Ge at 2.37 Å and 3 Ge at 2.62 to 2.65 Å."}, "B": {"r2SCAN_energy_eV": 0.0, "is": "Au 0.7 Å from a site of Si, with a displaced Si atom 2.3 Å from it. Nearest to the guest are 1 Si at 2.32 Å and 3 Ge at 2.37 to 2.57 Å."}, "C": {"r2SCAN_energy_eV": 0.03, "is": "Au between the sites. Nearest to the guest are 4 Si at 2.48 to 2.49 Å and 6 Ge at 2.84 to 2.88 Å."}, "D": {"r2SCAN_energy_eV": 0.07, "is": "Au 0.7 Å from a site of Ge, with a displaced Si atom 2.4 Å from it, and a host atom on another element's site. Nearest to the guest are 4 Si at 2.28 to 2.51 Å."}, "E": {"r2SCAN_energy_eV": 0.17, "is": "Au 0.8 Å from a site of Ge, with a displaced Ge atom 2.4 Å from it. Nearest to the guest are 1 Si at 2.28 Å, 1 Ge at 2.41 Å and 2 Si at 2.53 Å."}, "F": {"r2SCAN_energy_eV": 0.52, "is": "Au between the sites. Nearest to the guest are 3 Si at 2.56 to 2.57 Å, 3 Ge at 2.57 Å, 1 Ge at 2.78 Å and 3 Si at 3.05 to 3.06 Å."}}, "hops": [{"hop": 1, "between": ["C", "F"], "largest_moves": "Au by 2.6 Å", "r2SCAN_energies_along_it_eV": [0.04, 0.09, 0.32, 0.66, 0.59, 0.54, 0.52], "is_the_highest": true}], "a_sequence_of_hops_that_repeats": [1, 1], "at_the_highest_saddle": "Nearest to the guest are 3 Si at 2.47 Å and 3 Ge at 2.52 to 2.55 Å.", "in_HSE06": "Its value is from another path than this one, which comes close in r²SCAN."}, "r2SCAN_as_relaxed_by_sites_in_the_supercell_eV": {"64": 0.66, "216": 0.63, "64, for the larger cell's form and saddle": 0.67}, "structures": {"about": "The cells are the host's r²SCAN ones. The atoms are those within 4.5 Å of the guest, in Å from it, as r²SCAN relaxed them. The saddle needn't lie beside the lowest form.", "space_group": "F-43m (216)", "conventional_cell_ang": [[5.545, 0.0, 0.0], [0.0, 5.545, 0.0], [0.0, 0.0, 5.545]], "supercell_ang": [[0.0, 0.0, 16.635], [16.635, 0.0, 0.0], [0.0, 16.635, 0.0]], "lowest_form": ["Au 0.00 0.00 0.00", "Si 1.35 -1.32 1.32", "Ge -1.36 1.37 -1.37", "Ge -1.22 -1.64 1.64", "Ge 1.67 1.23 1.65", "Ge 1.67 -1.65 -1.23", "Si -2.61 2.63 0.16", "Si -2.61 -0.16 -2.64", "Si 0.19 2.62 -2.63", "Si -2.55 -0.20 2.99", "Si -2.55 -2.99 0.20", "Si 0.23 2.57 2.99", "Si 0.23 -2.99 -2.57", "Si 3.01 2.57 0.21", "Si 3.01 -0.21 -2.57", "Si 0.24 -3.01 3.01", "Si 3.04 -0.21 3.02", "Si 3.04 -3.02 0.20", "Ge -3.91 1.19 1.58", "Ge -3.91 -1.58 -1.19", "Ge -1.16 3.93 1.58", "Ge -1.16 -1.58 -3.94", "Ge 1.60 3.93 -1.19", "Ge 1.60 1.18 -3.94"], "highest_saddle": ["Au 0.00 0.00 0.00", "Si -0.57 2.34 -0.54", "Si 2.34 -0.57 -0.54", "Si -0.56 -0.56 2.34", "Ge 0.97 0.97 -2.11", "Ge -2.12 0.99 1.01", "Ge 0.99 -2.12 1.01", "Ge -1.85 -1.85 -1.83", "Si -3.33 -0.48 -0.47", "Si -0.48 -3.33 -0.47", "Si -0.50 -0.50 -3.33", "Ge 0.85 3.65 0.87", "Ge 3.65 0.85 0.87", "Ge 0.85 0.85 3.66", "Si 2.23 2.23 2.24"]}, "warnings_in_any_run_including_those_set_aside": {"cutoff_below_recommended": "The cutoff of 420 eV is below the recommended 500 eV.", "lost_moment": "An atom or the cell lost its initial magnetic moment.", "neb_end_point": "The last end point has a residual force of 0.0779 eV/Å, so the barrier from this end point is underestimated.", "barrier_in_doubt": "The path is highest at an end point, so it has no barrier, to the accuracy of force_tolerance.", "gap_may_close": "The band gap may be spurious or overestimated because this calculation uses exact exchange with too few k-points."}, "run_times": ["a first look at one charge, with several r²SCAN relaxations side by side, in our DFT code (65 atoms): 717 s on 16 vCPUs (AMD EPYC).", "a stretch of the search, which is many r²SCAN relaxations and elastic bands, in our DFT code, 6 runs (65 to 217 atoms): 5,442 to 7,536 s each on 16 vCPUs (AMD EPYC).", "r²SCAN single point, in our DFT code, 2 runs (65 atoms): 58 to 65 s each on 16 vCPUs (AMD EPYC).", "r²SCAN single point, at the higher cutoff and on the finer mesh, in our DFT code, 5 runs (217 atoms): 309 to 385 s each on 16 vCPUs (AMD EPYC).", "relaxations in r²SCAN and then in HSE06, in our DFT code, 3 runs (65 atoms): 198 to 227 s each on 16 vCPUs (AMD EPYC).", "elastic bands in r²SCAN and then in HSE06, with their ends' relaxations, in our DFT code, 2 runs (65 atoms): 803 to 1,215 s each on 16 vCPUs (AMD EPYC).", "HSE06 single point, in our DFT code (65 atoms): 177 s on 16 vCPUs (AMD EPYC).", "r²SCAN single points that test a closed shell against spin-polarised states, in our DFT code (217 atoms): 789 s on 16 vCPUs (AMD EPYC).", "r²SCAN and HSE06 single points that test a closed shell against spin-polarised states, in our DFT code, 2 runs (65 atoms): 1,316 to 1,387 s each on 16 vCPUs (AMD EPYC)."]}